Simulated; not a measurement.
{"formula": "C30H14F10", "space_group": "P-1", "property": "spin–orbit splittings at the band edges", "method": {"name": "r²SCAN with spin–orbit coupling", "program": "dft", "known_error": "In our tests on 11 semiconductors with no atom heavier than tellurium, r²SCAN's split-off energies were typically 5% under the measured ones (in Carrier and Wei, arXiv:cond-mat/0403409), while its gaps are usually too narrow, and its spin splittings have had only one test against measurement (Sakano et al., arXiv:1205.3005)."}, "notes": ["The bands, and so the gap, were made self-consistent with spin–orbit coupling, with no atom moved.", "The crystal has an inversion, which with time reversal keeps every level twofold, so no band's spins are split.", "Coordinates of k are in the reciprocal axes of the conventional cell."], "caution": "The crystal's structure or ground state is in some doubt; see the notes after the results.", "values": {"r²SCAN_gap_without_the_coupling_eV": 1.37, "r²SCAN_gap_with_the_coupling_eV": 1.37, "valence_top_at": "zone-boundary point k = (0.5, 0, 0.5)", "conduction_bottom_at": "zone-boundary point k = (0.5, 0.5, 0)", "valence_spin_splitting_meV": 0, "valence_spin_splitting_coefficient_α_eV_Å": 0, "conduction_spin_splitting_meV": 0, "conduction_spin_splitting_coefficient_α_eV_Å": 0}, "structure": {"cell": {"a": 5.953, "b": 7.264, "c": 12.818, "alpha": 79.56, "beta": 83.49, "gamma": 86.35}, "sites": [["C", "2i", 0.0087, 0.0162, 0.1897], ["C", "2i", 0.033, 0.2061, 0.5226], ["C", "2i", 0.0459, 0.5189, 0.7461], ["C", "2i", 0.0536, 0.6777, 0.5591], ["C", "2i", 0.0657, 0.0389, 0.704], ["C", "2i", 0.0671, 0.8499, 0.3691], ["C", "2i", 0.0607, 0.5288, 0.1515], ["C", "2i", 0.0671, 0.3719, 0.3357], ["C", "2i", 0.2258, 0.9645, 0.1514], ["C", "2i", 0.2862, 0.8014, 0.327], ["C", "2i", 0.2863, 0.4692, 0.1257], ["C", "2i", 0.2944, 0.3154, 0.3101], ["C", "2i", 0.365, 0.8565, 0.2208], ["C", "2i", 0.3926, 0.523, 0.0181], ["C", "2i", 0.3999, 0.3613, 0.2083], ["H", "2i", 0.0305, 0.3853, 0.9099], ["H", "2i", 0.2029, 0.1464, 0.5088], ["H", "2i", 0.2197, 0.4708, 0.7281], ["H", "2i", 0.2231, 0.6151, 0.549], ["H", "2i", 0.2852, 0.6087, 0.9637], ["H", "2i", 0.3905, 0.2342, 0.3709], ["H", "2i", 0.426, 0.6867, 0.8078], ["F", "2i", 0.1261, 0.881, 0.8768], ["F", "2i", 0.2765, 0.9825, 0.6711], ["F", "2i", 0.2977, 0.0183, 0.0494], ["F", "2i", 0.4289, 0.6971, 0.3899], ["F", "2i", 0.4261, 0.1948, 0.8158]], "relaxed_in": "r²SCAN+rVV10", "starting_structure": "a measured one from the Crystallography Open Database"}, "ground_state": {"method": "r²SCAN+rVV10", "program": "dft", "energy_above_hull_meV_per_atom": 321, "magnetic_order": "none"}, "notes_on_the_results": {"notes": ["Without the coupling, neither edge is a threefold level that lies clear of the other bands, so no split-off energy is given.", "The remaining notes are on the crystal's structure and ground state.", "Its volume ends 5% smaller than in the measured structure from which it began. The calculation leaves out thermal and zero-point expansion.", "In our tests on crystals of molecules, so narrow a gap in r²SCAN+rVV10 was typically 25 to 40% narrower than HSE06's, which may itself be too narrow."]}, "run_times": {"this_property": ["r²SCAN single point, 2 runs (54 atoms): 7 s (24 k-points) and 11 s (80 k-points) on 16 vCPUs.", "r²SCAN single point with band energies, 3 runs (54 atoms, 24 k-points): from 6 s (bands at 15 k-points) to 15 s (bands at 104 k-points) on 16 vCPUs (AMD EPYC), summing to 31 s.", "r²SCAN+SOC single point with band energies (54 atoms, 24 k-points, with a search for the band edges over many further k-points): 25 s on 16 vCPUs (Intel Xeon).", "Together these used 20 vCPU-minutes."]}}